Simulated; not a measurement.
{"formula": "C6H4BaN2O5", "space_group": "P-1", "property": "Bader charges", "method": {"name": "r²SCAN+rVV10, with Bader's analysis of the density", "program": "our DFT code", "known_error": "In our tests on over 100 crystals, our DFT code's and VASP's mean charges of an element differed by 0.01 e in the median, and by about 0.3 e at most, in perchlorates, where our DFT code's match a calculation with all the electrons."}, "notes": ["Sites are numbered by element in the order of the structure's list, and are given only where an element's atoms differ by 0.05 e or more.", "A Bader charge is not an oxidation state: in a salt it's usually smaller, and in an alloy it also counts how the atoms share the space.", "Our own script averages the atoms' charges, and gives any maximum of the density on a bond between two like atoms of a non-metal or metalloid to those atoms.", "The remaining notes are on the crystal's structure and ground state.", "The gap in r²SCAN+rVV10 is typically 20 to 30% too narrow, by our tests."], "structure": {"cell": {"a": 5.577, "b": 7.897, "c": 9.776, "alpha": 94.11, "beta": 106.26, "gamma": 97.04}, "sites": [["Ba", "2i", 0.1803, 0.2837, 0.4484], ["C", "2i", 0.0648, 0.2348, 0.9089], ["C", "2i", 0.1131, 0.1956, 0.0491], ["C", "2i", 0.1407, 0.6814, 0.1468], ["C", "2i", 0.1881, 0.616, 0.2911], ["C", "2i", 0.229, 0.6893, 0.9215], ["C", "2i", 0.2947, 0.6479, 0.0614], ["O", "2i", 0.0087, 0.6001, 0.3464], ["O", "2i", 0.2235, 0.0152, 0.6297], ["O", "2i", 0.3722, 0.7736, 0.6352], ["O", "2i", 0.3791, 0.9886, 0.3518], ["O", "2i", 0.3986, 0.5679, 0.3446], ["N", "2i", 0.0261, 0.7639, 0.8651], ["N", "2i", 0.4069, 0.9346, 0.6383], ["H", "2i", 0.1839, 0.2016, 0.8437], ["H", "2i", 0.2718, 0.1303, 0.0962], ["H", "2i", 0.3378, 0.6576, 0.8495], ["H", "2i", 0.4579, 0.5853, 0.1033]], "relaxed_in": "r²SCAN+rVV10", "starting_structure": "a measured one from the Crystallography Open Database"}, "values": {"mean_charges_e": {"Ba": 1.7, "C": 0.46, "O": -0.87, "N": -0.22, "H": 0.09}, "charges_of_unlike_sites_e": {"C1": -0.02, "C2": 0.54, "C3": -0.01, "C4": 1.74, "C5": 0.53, "C6": -0.03, "O1": -1.3, "O2": -0.6, "O3": -0.59, "O4": -0.56, "O5": -1.3, "N1": -1.32, "N2": 0.88}, "mean_basin_volumes_Å3": {"Ba": 23.7, "C": 9.0, "O": 15.5, "N": 10.5, "H": 6.0}}, "ground_state": {"method": "r²SCAN+rVV10", "program": "our DFT code", "energy_above_hull_meV_per_atom": 395, "magnetic_order": "none"}, "run_times": {"this_property": ["Our DFT code, r²SCAN+rVV10 single point with Bader charges (36 atoms, 108 k-points): 27 s on 16 vCPUs (AMD EPYC)."]}}